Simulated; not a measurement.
{"formula": "RbSmO2", "space_group": "R-3m", "property": "Seebeck coefficient against doping and temperature", "of": {"carriers": "electrons"}, "method": {"name": "Boltzmann equation at a constant relaxation time, on r²SCAN's bands with spin–orbit coupling", "program": "VASP 6.6.1 and BoltzTraP2 26.3.1", "known_error": "In our only tests with gaps over 1 eV in r²SCAN, on three oxides and TiCoSb, whose gaps reach 2.2 eV, it fell short of all 14 measured coefficients, typically by a third."}, "notes": ["The bands are VASP's, with its own PAW files, since our DFT code can't give spin–orbit coupling with the PAW files that we made to hold 4f in the core. So their gap without the coupling can differ from the ground state's.", "BoltzTraP2 interpolated the bands from 304 k-points that symmetry leaves distinct, and misses further points near the edges by about 1 meV.", "Each mass is that of one parabolic band with as many electrons and the same conductivity or Seebeck coefficient.", "The values without an axis are for grains of all orientations side by side.", "While one sign of carrier conducts, the coefficient depends on how the relaxation time changes with energy, and not on its length. The second set of values has scattering in proportion to the density of states, which in doped crystals missed measurements by more, nearly always falling short, and sometimes had the wrong sign.", "The highest power factor is sought among the dopings of 10¹⁷ to 10²¹ per cm³ that give the coefficient the carriers' own sign, and leave the Fermi level within 0.5 eV of the gap.", "Doping only moves the Fermi level in the static crystal's bands, which is crude at 10²¹ per cm³. Phonon drag and polarons are left out, and whether the crystal can be so doped or so heated isn't calculated.", "The remaining notes are on the crystal's structure and ground state.", "Sm is calculated as trivalent, with its 4f electrons held in the core, so their moment and levels are left out. Its PAW file is pslibrary's, regenerated with an added f projector that was set by agreement with VASP.", "Sm's empty 4f level may really lie below the conduction band, and narrow the gap.", "The gap in r²SCAN is usually too narrow, unless a real 4f level lies inside it."], "values": {"net_doping_per_cm3": [1e+18, 1e+19, 1e+20, 1e+21], "seebeck_coefficient_microvolt_per_K": {"300 K": [-531, -335, -152, -41], "600 K": [-622, -424, -232, -79], "900 K": [-675, -477, -282, -113]}, "seebeck_coefficient_with_scattering_by_density_of_states_microvolt_per_K": {"300 K": [-482, -288, -116, -25], "600 K": [-574, -377, -188, -51], "900 K": [-626, -428, -235, -75]}, "seebeck_coefficient_by_axis_microvolt_per_K": {"a": {"300 K": [-531, -334, -152, -40], "600 K": [-621, -423, -231, -79], "900 K": [-674, -476, -281, -112]}, "c": {"300 K": [-532, -335, -153, -41], "600 K": [-622, -424, -232, -80], "900 K": [-676, -478, -283, -114]}}, "conductivity_over_relaxation_time_1e18_per_ohm_m_s": {"300 K": [0.047, 0.47, 4.6, 44], "600 K": [0.046, 0.46, 4.6, 44], "900 K": [0.045, 0.45, 4.5, 43]}, "conductivity_over_relaxation_time_by_axis_1e18_per_ohm_m_s": {"a": {"300 K": [0.047, 0.47, 4.7, 44], "600 K": [0.046, 0.46, 4.6, 44], "900 K": [0.045, 0.45, 4.5, 43]}, "c": {"300 K": [0.045, 0.45, 4.5, 43], "600 K": [0.045, 0.45, 4.4, 43], "900 K": [0.044, 0.44, 4.4, 43]}}, "fermi_level_above_the_conduction_band_bottom_eV": {"300 K": [-0.1, -0.03, 0.05, 0.26], "600 K": [-0.24, -0.12, 0.01, 0.25], "900 K": [-0.41, -0.23, -0.04, 0.24]}, "conductivity_mass_in_electron_masses": {"300 K": [0.61, 0.61, 0.61, 0.64], "600 K": [0.62, 0.62, 0.62, 0.65], "900 K": [0.63, 0.63, 0.63, 0.65]}, "seebeck_mass_in_electron_masses": {"300 K": [1.3, 1.3, 1.3, 1.4], "600 K": [1.3, 1.4, 1.4, 1.4], "900 K": [1.4, 1.4, 1.4, 1.4]}, "highest_power_factor_over_relaxation_time_1e10_W_per_m_K2_s": {"300 K": 11, "600 K": 30, "900 K": 55}, "doping_at_that_power_factor_per_cm3": {"300 K": 1e+20, "600 K": 4e+20, "900 K": 7e+20}, "seebeck_coefficient_at_that_power_factor_microvolt_per_K": {"300 K": -129, "600 K": -130, "900 K": -131}, "gap_of_these_bands_eV": 3.9}, "structure": {"cell": {"a": 3.582, "c": 19.619}, "sites": [["Rb", "3a", 0, 0, 0], ["Sm", "3b", 0, 0, 0.5], ["O", "6c", 0, 0, 0.2267]], "relaxed_in": "r²SCAN", "starting_structure": "a measured one from the Crystallography Open Database"}, "ground_state": {"method": "r²SCAN", "program": "our DFT code", "energy_above_hull_meV_per_atom": 0, "magnetic_order_without_4f_moments": "none"}, "notes_on_the_results": {"notes": ["The bands have a gap of 3.90 eV, against a gap of 3.95 eV without spin–orbit coupling. The 4f electrons of Sm are held in the core. That leaves out their moments, which would scatter the carriers, and their levels, which may lie in the gap and trap them.", "Within 0.3 eV of their bottom, the conduction bands have minima at the zone-boundary point k = (0, 0.5, 1) (3 valleys). Here k is in the reciprocal axes of the conventional cell. Valleys with a barrier of under 15 meV between them count as one."]}, "run_times": {"this_property": ["VASP, r²SCAN single point, 2 runs (4 atoms): 19 s (64 k-points, light settings) and 46 s (338 k-points) on 4 vCPUs (AMD EPYC).", "VASP, r²SCAN single point with band energies (4 atoms, 196 k-points, bands at 122 k-points): 68 s on 4 vCPUs (AMD EPYC).", "VASP, r²SCAN+SOC single point with band energies, 3 runs (4 atoms, 196 k-points): from 2.1 min (bands at 57 k-points) to 5.6 min (bands at 217 k-points) on 16 vCPUs (AMD EPYC), summing to 10 min.", "BoltzTraP2, band interpolation and Boltzmann transport (4 atoms, 5 bands, 304 irreducible k-points): 7 s on 4 vCPUs (AMD EPYC).", "BoltzTraP2, band interpolation and search for valleys (4 atoms, 5 bands, 304 irreducible k-points): 4 s on 4 vCPUs (AMD EPYC).", "Together these used 3.0 vCPU-hours."]}}